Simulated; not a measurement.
{"material": "amorphous SiO₂/largely crystalline HfO₂ with an oxide layer of 50% Dy and 50% Gd", "family": "dipole layers between amorphous silica and largely crystalline hafnia", "design": {"dopant": "Dy", "codopant": "Gd", "share": 50}, "added_cations_1e14_per_cm2": {"Dy": 3.63, "Gd": 3.63}, "method": "Learned potentials made this structure. NEP89 quenched the two films, and PET-MAD relaxed them, and then, with every mass set to 25 u, melted the middle of the stack at 5000 K, held it at 3200 K for 4.5 ps, cooled it to 1400 K in 9 ps and then to 100 K, and relaxed it. r²SCAN in VASP at 420 eV (PAW, Γ point, dipole correction) then relaxed it for up to 12 steps, towards 0.12 eV/Å. Atoms tagged 0 stayed where the potentials put them, and those tagged 2 moved as one body. A threshold shift is the vacuum step of a blank, which is the same stack with a layer of HfO₂, less this stack's. The learned potential is poor for open 4f shells, so it melted Y in place of Dy, and only the DFT relaxation tells the two apart. There Dy is trivalent, with its 4f electrons held in the core, so their levels are left out of the gap. The learned potential is poor for open 4f shells, so it melted Y in place of Gd, and only the DFT relaxation tells the two apart. There Gd is trivalent, with its 4f electrons held in the core, so their levels are left out of the gap. Our DFT code has no PAW file of Eu, Gd or Yb with 4f in the core, so VASP calculated these cells. The undoped ones are our DFT code's.", "check_against_measurements": "This method missed its check: for six elements, differences between mean shifts were 0.32 V off, where 0.25 was allowed and predicting no change gives 0.44. That supports a large change's direction, and not its size. The other quantities are unchecked. Measured with Dy alone, in other stacks: about −0.25 V from a 1 nm cap, of which an unknown share reached the interface (Van Elshocht et al., Journal of Vacuum Science and Technology B 27, 209, 2009). Measured with Gd alone, in other stacks: about −0.35 V from a cap of unknown dose, though +0.11 V without the gate's silicon overlayer (Caraveo-Frescas et al., Applied Physics Letters, 2012).", "limits": "There is no silicon channel, gate metal or fixed charge, and the layer was put at the interface by hand. The potentials have no explicit long-range electrostatics. PET-MAD's energies favour large dipoles more than r²SCAN's do, so it probably exaggerates differences between layers. The slab's free faces can set its gap. The melt's height is fixed by an assumed volume for each oxide, which the added thickness mostly repeats.", "note": "This is one small glass. Its step scatters from glass to glass by 0.6 to 1.2 V, depending on the layer, so only the mean of many is a prediction. A state's shares are of its weight inside VASP's PAW spheres, and another division would give other shares.", "caution": "Some of these results are doubtful; see the notes after them.", "zero_of_the_shifts": "The blank only adds HfO₂ to HfO₂, which should shift nothing, yet its vacuum step lies 0.26 ± 0.05 V from that of the stack with no layer, for an unknown cause. So the zero of these shifts is unsure by about that much, and those from the blank were mostly more negative than the measured ones.", "threshold_shift_of_all_cells_V": {"mean": -0.397, "standard_error": 0.07, "cells": 128, "mean_from_the_stack_with_no_layer": -0.133}, "r2SCAN": {"vacuum_step_hafnia_less_silica_eV": -0.918, "slab_gap_eV": 4.443, "highest_filled_state_shares": {"O": 0.92, "Si": 0.0, "Hf": 0.06, "Gd": 0.0, "Dy": 0.01}, "lowest_empty_state_shares": {"O": 0.15, "Si": 0.0, "Hf": 0.82, "Gd": 0.02, "Dy": 0.01}, "threshold_shift_V": 0.002, "largest_force_left_eV_per_angstrom": 0.17, "dopants": {"Dy": {"effective_coordination_number": 4.72, "oxygen_bond_angstrom": 2.259, "share_of_its_oxygens_on_Si": 0.79, "share_of_its_oxygens_on_Hf": 0.37}, "Gd": {"effective_coordination_number": 4.71, "oxygen_bond_angstrom": 2.245, "share_of_its_oxygens_on_Si": 0.78, "share_of_its_oxygens_on_Hf": 0.22}}, "Si_O_Si_bridges": 36, "oxygens_on_one_Si": 24, "O_O_bonds": 0}, "structure_from_the_learned_potentials": {"cell_angstrom": [10.5, 10.5, 30.0], "elements": "O O O O O O O O O O Si O O Si O Si O Si Si Si O O Si O Si Si O O O O O O O O O Si Si Si Si O O O O Si Si Si Si O O O O O O Si O Si Si Si O Si Si O O O Si O O O O O O O O O Hf O O Hf O O O O Hf Hf O Hf Hf O O O O O O O Hf Hf Hf O O O Hf O O O O Hf O O O O O Hf Hf O O O O Hf O O O Hf Hf O O Hf Hf O O O Hf O Hf O O Hf Hf O Hf O Hf O O O Gd Dy O Gd O O O O Gd Dy O Dy O O Gd O O O Dy O", "tags": "11111101011001100110110011000111111010000000110010101101010001010100000021221212222211112112111112211221111222121222221121212211222221111121221111111111111111111111", "positions_angstrom": [[8.579, 0.756, 13.352], [4.238, 9.825, 12.869], [9.605, 10.096, 11.233], [1.464, 0.453, 10.254], [8.978, 3.742, 13.842], [9.799, 5.036, 11.589], [4.453, 9.65, 7.175], [0.772, 10.498, 13.361], [8.537, 1.467, 6.727], [8.287, 7.157, 11.161], [2.786, 5.313, 15.23], [7.376, 3.233, 5.414], [0.946, 4.693, 7.416], [5.914, 9.186, 16.966], [5.836, 0.018, 10.943], [6.876, 3.673, 9.337], [5.668, 2.308, 6.939], [4.884, 3.325, 14.455], [1.423, 2.05, 10.712], [7.638, 4.477, 6.455], [7.601, 4.614, 10.438], [6.988, 2.138, 9.949], [7.037, 1.801, 6.199], [3.736, 7.984, 9.234], [0.69, 1.256, 16.408], [10.493, 10.306, 9.923], [4.227, 7.091, 6.828], [0.634, 2.072, 7.007], [2.06, 8.692, 7.309], [9.312, 8.631, 13.262], [3.852, 6.08, 14.246], [3.906, 5.741, 10.71], [4.983, 1.694, 14.532], [10.474, 2.254, 11.341], [2.211, 0.854, 16.025], [10.15, 5.696, 7.439], [8.009, 7.822, 12.669], [1.544, 3.213, 7.745], [5.978, 0.838, 9.586], [6.539, 0.26, 5.822], [0.088, 8.867, 9.141], [5.784, 6.479, 8.804], [7.687, 3.846, 7.953], [4.573, 2.698, 8.065], [5.42, 9.288, 11.941], [4.693, 6.925, 9.999], [0.469, 8.68, 7.559], [9.09, 5.178, 6.314], [5.331, 7.869, 11.166], [5.279, 3.87, 8.979], [2.535, 2.416, 11.861], [10.352, 9.984, 6.783], [1.376, 5.368, 14.438], [9.766, 10.212, 12.868], [9.738, 0.863, 8.914], [9.128, 2.999, 15.259], [5.798, 6.813, 7.197], [8.907, 5.759, 10.495], [4.536, 1.378, 9.021], [9.944, 0.983, 7.313], [3.575, 8.362, 7.645], [7.702, 6.66, 13.767], [6.461, 5.6, 6.368], [4.582, 0.244, 19.217], [6.073, 9.755, 7.038], [5.86, 4.218, 15.382], [9.519, 5.755, 8.933], [6.605, 8.215, 6.886], [3.15, 3.108, 7.404], [6.627, 10.364, 8.454], [1.504, 2.949, 9.333], [10.481, 7.232, 7.042], [4.712, 1.254, 22.769], [6.598, 6.107, 17.095], [1.21, 7.975, 24.158], [1.207, 9.229, 22.575], [5.669, 8.425, 18.389], [6.458, 5.391, 23.058], [2.921, 2.739, 19.968], [1.212, 6.504, 22.771], [6.458, 4.016, 24.528], [8.206, 9.231, 22.576], [9.959, 5.392, 23.058], [4.711, 2.724, 24.16], [0.779, 2.114, 17.821], [1.286, 3.778, 20.515], [9.967, 6.359, 19.376], [9.934, 5.091, 20.963], [8.209, 6.507, 22.768], [8.453, 7.684, 18.744], [6.423, 2.586, 20.694], [1.212, 3.978, 22.578], [2.89, 5.156, 20.858], [6.565, 10.404, 20.85], [2.71, 6.229, 18.778], [1.353, 9.011, 20.406], [9.96, 1.039, 19.108], [2.961, 1.576, 24.586], [2.959, 4.017, 24.537], [1.062, 5.012, 18.94], [8.177, 3.679, 20.47], [9.954, 1.578, 24.586], [2.961, 6.828, 24.586], [6.474, 5.11, 20.84], [6.511, 7.852, 20.656], [4.766, 3.869, 20.3], [7.453, 9.02, 16.214], [6.459, 9.268, 24.534], [8.21, 1.259, 22.76], [4.709, 6.506, 22.767], [2.96, 10.138, 21.064], [9.957, 0.141, 23.059], [6.439, 1.157, 19.128], [6.458, 6.825, 24.585], [9.959, 6.827, 24.584], [4.715, 9.23, 22.573], [4.706, 3.979, 22.577], [2.959, 0.142, 23.058], [9.979, 7.822, 20.774], [8.191, 5.11, 18.995], [1.208, 1.254, 22.775], [4.733, 9.164, 20.427], [4.711, 7.975, 24.158], [9.925, 10.393, 20.882], [2.96, 9.268, 24.527], [8.209, 2.725, 24.154], [6.511, 6.509, 19.085], [10.095, 2.595, 20.418], [8.209, 3.983, 22.572], [6.464, 1.574, 24.583], [8.208, 7.976, 24.159], [9.958, 4.019, 24.53], [6.462, 0.139, 23.058], [5.276, 2.816, 18.476], [2.862, 5.802, 16.784], [9.167, 8.785, 17.122], [8.242, 8.996, 20.503], [6.0, 0.321, 17.089], [1.209, 2.727, 24.163], [1.024, 7.569, 18.787], [2.96, 5.389, 23.063], [9.954, 9.269, 24.531], [3.209, 7.887, 19.923], [4.679, 5.527, 19.033], [3.215, 4.64, 12.362], [6.816, 0.449, 14.807], [9.901, 7.318, 16.197], [7.11, 3.905, 17.154], [8.304, 10.264, 18.846], [5.047, 8.62, 15.754], [3.299, 3.704, 14.919], [9.135, 4.325, 16.226], [8.703, 2.99, 11.908], [9.756, 5.837, 14.621], [8.145, 2.372, 18.761], [3.011, 1.339, 18.257], [0.02, 2.167, 15.261], [10.137, 0.058, 16.855], [5.824, 6.591, 15.113], [5.04, 3.775, 12.91], [7.844, 2.135, 15.752], [1.267, 10.464, 19.059], [2.783, 0.751, 13.668], [6.787, 8.96, 12.846]]}, "structure_after_r2SCAN": {"cell_angstrom": [10.5, 10.5, 30.0], "elements": "O O O O O O O O O O Si O O Si O Si O Si Si Si O O Si O Si Si O O O O O O O O O Si Si Si Si O O O O Si Si Si Si O O O O O O Si O Si Si Si O Si Si O O O Si O O O O O O O O O Hf O O Hf O O O O Hf Hf O Hf Hf O O O O O O O Hf Hf Hf O O O Hf O O O O Hf O O O O O Hf Hf O O O O Hf O O O Hf Hf O O Hf Hf O O O Hf O Hf O O Hf Hf O Hf O Hf O O O Gd Dy O Gd O O O O Gd Dy O Dy O O Gd O O O Dy O", "tags": "11111101011001100110110011000111111010000000110010101101010001010100000021221212222211112112111112211221111222121222221121212211222221111121221111111111111111111111", "positions_angstrom": [[8.79, 0.658, 13.277], [4.299, 9.603, 12.791], [9.665, 10.056, 11.185], [1.525, 0.399, 10.114], [9.237, 3.416, 13.724], [9.81, 4.995, 11.614], [4.453, 9.65, 7.175], [0.969, 10.332, 13.212], [8.537, 1.467, 6.727], [8.384, 7.163, 11.062], [3.056, 4.836, 14.994], [7.376, 3.233, 5.414], [0.946, 4.693, 7.416], [6.248, 8.723, 16.739], [5.902, -0.012, 10.94], [6.876, 3.673, 9.337], [5.668, 2.308, 6.939], [5.202, 2.976, 14.113], [1.513, 1.96, 10.647], [7.638, 4.477, 6.455], [7.632, 4.597, 10.422], [6.994, 2.127, 9.912], [7.037, 1.801, 6.199], [3.736, 7.984, 9.234], [1.02, 0.835, 16.203], [10.526, 10.3, 9.879], [4.227, 7.091, 6.828], [0.634, 2.072, 7.007], [2.06, 8.692, 7.309], [9.448, 8.557, 13.203], [4.092, 5.664, 14.031], [3.91, 5.721, 10.625], [5.366, 1.364, 14.228], [10.6, 2.166, 11.343], [2.539, 0.451, 15.794], [10.15, 5.696, 7.439], [8.164, 7.738, 12.6], [1.544, 3.213, 7.745], [5.978, 0.838, 9.586], [6.539, 0.26, 5.822], [0.088, 8.867, 9.141], [5.784, 6.479, 8.804], [7.687, 3.846, 7.953], [4.573, 2.698, 8.065], [5.534, 9.197, 11.887], [4.704, 6.917, 9.97], [0.469, 8.68, 7.559], [9.09, 5.178, 6.314], [5.468, 7.8, 11.092], [5.279, 3.87, 8.979], [2.697, 2.218, 11.728], [10.352, 9.984, 6.783], [1.643, 4.927, 14.208], [9.945, 10.103, 12.791], [9.738, 0.863, 8.914], [9.471, 2.662, 15.129], [5.798, 6.813, 7.197], [8.942, 5.719, 10.488], [4.536, 1.378, 9.021], [9.944, 0.983, 7.313], [3.575, 8.362, 7.645], [7.929, 6.479, 13.591], [6.461, 5.6, 6.368], [5.03, -0.286, 18.967], [6.073, 9.755, 7.038], [6.15, 3.854, 15.076], [9.519, 5.755, 8.933], [6.605, 8.215, 6.886], [3.15, 3.108, 7.404], [6.627, 10.364, 8.454], [1.504, 2.949, 9.333], [10.481, 7.232, 7.042], [5.155, 0.612, 22.407], [6.94, 5.69, 16.835], [1.653, 7.334, 23.797], [1.65, 8.587, 22.214], [6.134, 7.961, 18.18], [6.901, 4.749, 22.696], [3.34, 2.15, 19.65], [1.655, 5.862, 22.409], [6.901, 3.374, 24.167], [8.649, 8.589, 22.214], [10.402, 4.751, 22.697], [5.154, 2.082, 23.798], [1.157, 1.593, 17.666], [1.685, 3.166, 20.152], [10.394, 5.775, 19.008], [10.369, 4.495, 20.598], [8.652, 5.865, 22.406], [8.878, 7.135, 18.408], [6.856, 2.003, 20.405], [1.655, 3.336, 22.217], [3.311, 4.55, 20.506], [7.018, 9.805, 20.525], [3.148, 5.621, 18.536], [1.789, 8.381, 20.06], [10.339, 0.467, 18.848], [3.404, 0.934, 24.224], [3.402, 3.375, 24.175], [1.48, 4.419, 18.613], [8.613, 3.107, 20.144], [10.398, 0.936, 24.224], [3.404, 6.186, 24.224], [6.892, 4.509, 20.526], [6.958, 7.259, 20.384], [5.197, 3.278, 19.986], [7.73, 8.533, 15.909], [6.902, 8.626, 24.172], [8.653, 0.617, 22.398], [5.152, 5.864, 22.405], [3.372, 9.544, 20.695], [10.4, -0.5, 22.697], [6.872, 0.608, 18.866], [6.901, 6.183, 24.224], [10.402, 6.185, 24.223], [5.158, 8.588, 22.212], [5.149, 3.337, 22.216], [3.402, -0.5, 22.697], [10.403, 7.213, 20.412], [8.573, 4.578, 18.709], [1.651, 0.612, 22.414], [5.176, 8.59, 20.102], [5.154, 7.333, 23.796], [10.344, 9.772, 20.548], [3.403, 8.626, 24.166], [8.652, 2.084, 23.793], [6.934, 5.968, 18.818], [10.512, 1.99, 20.167], [8.652, 3.341, 22.211], [6.907, 0.932, 24.221], [8.651, 7.334, 23.798], [10.401, 3.377, 24.168], [6.905, -0.503, 22.696], [5.729, 2.286, 18.212], [3.241, 5.223, 16.549], [9.457, 8.334, 16.808], [8.673, 8.392, 20.166], [6.374, -0.138, 16.848], [1.652, 2.085, 23.801], [1.505, 6.942, 18.51], [3.403, 4.747, 22.701], [10.397, 8.627, 24.169], [3.677, 7.297, 19.614], [5.136, 4.94, 18.727], [3.394, 4.395, 12.17], [7.111, 0.139, 14.646], [10.255, 6.911, 15.894], [7.341, 3.458, 16.912], [8.711, 9.688, 18.524], [5.229, 8.159, 15.661], [3.589, 3.249, 14.576], [9.48, 4.0, 16.06], [8.734, 2.8, 11.801], [10.025, 5.463, 14.307], [8.592, 1.787, 18.515], [3.358, 0.666, 18.053], [0.371, 1.846, 15.129], [10.458, -0.376, 16.566], [6.079, 6.224, 14.899], [5.318, 3.46, 12.575], [8.194, 1.778, 15.62], [1.642, 9.821, 18.71], [2.962, 0.606, 13.514], [6.922, 8.868, 12.791]]}, "notes_on_the_results": {"known_limit": "Where our DFT code holds a lanthanide's 4f shell in the core, it uses pslibrary's PAW files with an added f projector. That projector was set by agreement with VASP, so a repeat in VASP isn't wholly independent. "}, "run_times": ["melt and quench of 2 cells with the learned potential PET-MAD, 64 runs (164 atoms): 2,118 to 5,476 s each on 4 vCPUs (AMD EPYC, Intel Xeon).", "r²SCAN relaxation in VASP, 128 runs (164 atoms): 1,031 to 5,583 s each on 16 vCPUs (AMD EPYC, Intel Xeon).", "HSE06 single point in VASP, 4 runs (164 atoms): 1,487 to 2,239 s each on 16 vCPUs (AMD EPYC)."]}